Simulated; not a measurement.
{"formula": "FeNi4", "space_group": "I4/m", "property": "relaxed structure and formation energy", "method": {"name": "r²SCAN", "program": "dft", "known_error": "On magnetic metals in our tests, it missed measured formation enthalpies by 0.08 eV per atom and volumes by 2% on average. Its competing phases and elements may have used one too. Put on one zero, their energies agreed within 0.13 meV per atom in nine of ten, but about one magnetic run in fifty ended in another state."}, "notes": ["A learned potential took the relaxation's first steps, and DFT finished it. No distortion of lower symmetry was looked for, except any that an order of spins or orbitals brings, so the crystal may be unstable against one.", "The hull is built from a list of measured and predicted phases of these elements, in the same method. Most of those were relaxed by a learned potential and then loosely by DFT, which in a few left the potential's cell as it was.", "In our tests the cohesive energies of 22 transition metals missed by 0.4 eV per atom on average, and a compound carries its elements' errors in proportion.", "The states at the Fermi level are averaged over about 0.1 eV.", "The formation energy is relative to ferromagnetic bcc Fe and ferromagnetic fcc Ni.", "Our list of phases has no other structure of this formula, so none was compared.", "r²SCAN puts the magnetic metals Cr, Fe and Co too low in energy beside many of their compounds, so one that has been made can seem unstable, most of all where that element is among its competing phases. In our tests, the formation energies of CoSb, Co₂P, Zr₂Co, HfCo₂, FeGe, FeSi and Cr₃Si lay about 0.1 to 0.2 eV per atom above measured ones, but those of Pt's alloys with Cr or Fe (CrPt₃, FePt, FePt₃ and Fe₃Pt) lay about as far below.", "r²SCAN can give a metal moments that are too large, or that the real one lacks, and can choose the wrong order."], "structure": {"cell": {"a": 5.539, "c": 3.514}, "sites": [["Fe", "2a", 0, 0, 0], ["Ni", "8h", 0.1985, 0.3991, 0]], "relaxed_in": "r²SCAN", "before_relaxation": {"source": "a calculated one from the Alexandria database", "space_group": "I4/m", "cell": {"a": 5.582, "c": 3.546}, "sites": [["Fe", "2a", 0, 0, 0], ["Ni", "8h", 0.1993, 0.3994, 0]]}}, "values": {"formation_energy_eV_per_atom": -0.061, "energy_above_hull_meV_per_atom": 44, "cohesive_energy_eV_per_atom": 4.72, "band_gap_eV": 0.0, "states_at_fermi_level_per_eV_per_atom": 1.01, "unenhanced_sommerfeld_coefficient_mJ_per_K2_per_mol_of_atoms": 2.37, "density_g_per_cm3": 8.95, "volume_Å3_per_atom": 10.78, "magnetic_order": "ferromagnetic", "kind_of_order_is_decided_in_this_method": true, "net_moment_μB_per_formula_unit": 5.82, "dimensions_of_bonding": 3, "is_polar": false, "nearest_neighbours_Å": {"Fe–Ni": 2.47, "Ni–Ni": 2.47}, "neighbours": {"Fe": "12 Ni (4 at 2.47 and 8 at 2.49 Å) [cuboctahedron]", "Ni": "9 Ni (1 at 2.47, 6 at 2.48 and 2 at 2.49 Å) and 3 Fe (1 at 2.47 and 2 at 2.49 Å) [cuboctahedron]"}, "shortest_distances_of_other_pairs_Å": {"Fe–Fe": 3.51}, "lowest_mixture_of_other_formulas": [{"formula": "FeNi3", "space_group": "Pm-3m", "share_of_atoms": 0.64, "formation_energy_eV_per_atom": -0.13, "structure_is_from": "the Materials Project"}, {"formula": "FeNi8", "space_group": "I4/mmm", "share_of_atoms": 0.36, "formation_energy_eV_per_atom": -0.06, "structure_is_from": "Alexandria"}], "energy_above_that_mixture_meV_per_atom": 44}, "measured": ["Measured on Fe0.2Ni0.8 (alloy, fcc, Fm-3m): density 8.65 g/cm³ (298 K).", "Measured on Ni80Fe20 (fcc, Fm-3m): saturation moment per atom 1 μB (0 K).", "Measured on Fe0.2Ni0.8 (alloy, Fm-3m): saturation moment per atom 1.03 μB (magnetisation)."], "notes_on_the_results": {"notes": ["The relaxed crystal is itself among the listed phases, one from Alexandria."]}, "run_times": {"relaxation_and_ground_state": ["The learned potential PET-OMat, first guess at the structure, which DFT may not use (5 atoms): 8 s on 4 vCPUs (AMD EPYC).", "r²SCAN single point, 6 runs: from 7 s (5 atoms, 160 k-points, spin-polarised) to 21 s (5 atoms, 2,048 k-points, spin-polarised) on 4 vCPUs (AMD EPYC), summing to 68 s.", "r²SCAN single point, 6 runs (spin-polarised): from 7 s (10 atoms, 432 k-points, light settings) to 36 s (20 atoms, 384 k-points, light settings) on 16 vCPUs (AMD EPYC), summing to 93 s.", "r²SCAN relaxation, 2 runs (spin-polarised): 9 s (5 atoms, 768 k-points, 5 steps) and 17 s (10 atoms, 384 k-points, 6 steps) on 16 vCPUs (AMD EPYC).", "r²SCAN single point (5 atoms, 864 k-points, spin-polarised, light settings): 1.9 min on 4 vCPUs (AMD EPYC).", "r²SCAN single point with band energies (5 atoms, 2,048 k-points, bands at 537 k-points, spin-polarised): 19 s on 16 vCPUs (AMD EPYC).", "Together these used 50 vCPU-minutes."]}}